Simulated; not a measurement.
{"formula": "Tl3In3CrCl8", "space_group": "C2/m", "property": "Bader charges", "method": {"name": "r²SCAN+U+rVV10 (U = 1 eV on Cr), with Bader's analysis of the density", "program": "our DFT code", "known_error": "In our tests on over 100 crystals, our DFT code's and VASP's mean charges of an element differed by 0.01 e in the median, and by about 0.3 e at most, in perchlorates, where our DFT code's match a calculation with all the electrons."}, "notes": ["A Bader charge is not an oxidation state: in a salt it's usually smaller, and in an alloy it also counts how the atoms share the space.", "Our own script averages the atoms' charges, and gives any maximum of the density on a bond between two like atoms of a non-metal or metalloid to those atoms.", "The values leave out spin–orbit coupling.", "The remaining notes are on the crystal's structure and ground state.", "In our tests on five chlorides and bromides, the gap in r²SCAN with a U was up to 1.5 eV too narrow.", "r²SCAN+U+rVV10 can choose the wrong magnetic order, or give one to a crystal that really has none.", "With a U, an order of the d orbitals can distort a crystal far more than it really does."], "caution": "The crystal's structure or ground state is in some doubt; see the notes after the results.", "values": {"mean_charges_e": {"Tl": 0.73, "In": 0.79, "Cr": 1.4, "Cl": -0.75}, "mean_basin_volumes_Å3": {"Tl": 32.2, "In": 31.2, "Cr": 12.1, "Cl": 31.2}}, "structure": {"cell": {"a": 15.334, "b": 8.822, "c": 8.841, "beta": 125.1}, "sites": [["Tl", "2a", 0, 0, 0], ["Tl", "4f", 0.25, 0.25, 0.5], ["In", "2d", 0, 0.5, 0.5], ["In", "4e", 0.25, 0.25, 0], ["Cr", "2c", 0, 0, 0.5], ["Cl", "4i", 0.2282, 0, 0.7311], ["Cl", "4i", 0.2511, 0, 0.2494], ["Cl", "8j", 0.0001, 0.1957, 0.6947]], "relaxed_in": "r²SCAN+U+rVV10 (U = 1 eV on Cr)", "starting_structure": "a calculated one from the Alexandria database"}, "ground_state": {"method": "r²SCAN+U+rVV10", "program": "our DFT code", "energy_above_hull_meV_per_atom": 93, "magnetic_order": "antiferromagnetic", "kind_of_order_is_decided_in_this_method": false}, "notes_on_the_results": {"notes": ["The basins leave out 8% of the cell, where the density is under 0.001 electrons per bohr³.", "The remaining notes are on the crystal's structure and ground state.", "The crystal's relaxation began in space group R-3m with 15 atoms in the primitive cell, and didn't keep that symmetry.", "The magnetic order is undecided, since the lowest states are too close to rank with confidence. The spins lie 8.8 Å or more apart and hardly couple, so they would be paramagnetic at all but the lowest temperatures.", "The gap depends on the order: in r²SCAN+U+rVV10 and on the same k-points, another state, with a net moment of 4.0 μB per formula unit, has a gap that is 0.16 eV narrower."]}, "run_times": {"this_property": ["Our DFT code, r²SCAN+U+rVV10 single point with Bader charges (30 atoms, 54 k-points, spin-polarised): 4.0 min on 16 vCPUs (Intel Xeon)."]}}